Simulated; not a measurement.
{"formula": "BaAu2SnSe4", "space_group": "I222", "property": "phonon spectrum", "method": {"name": "harmonic phonons by finite displacements in r²SCAN+rVV10", "program": "The DFT code for the forces and phonopy 4.13 for the dynamical matrices, with our own scripts for the force constants, their interpolation and the sums", "known_error": "In our tests of r²SCAN on insulators without moments, the highest optical frequency at Γ, without any longitudinal shift, was typically 1.3% from the measured one (91 crystals) and the entropy at 298 K 1.2% (62), with nine in ten within about 6 and 4%, but one soft polar mode was 30% too low. Those tests had phonopy's usual interpolation, and not this one, which hasn't been tested against measurement. It's least sure for the softest sound waves, which it can make too stiff or too soft, and so for the displacements, above all in layers, chains or molecules."}, "notes": ["The force constants are from frozen waves at 5 distinct wavevectors, on a superlattice that is at least 13 Å across.", "The LO–TO splitting is from Born charges and ε∞ found by perturbation theory with r²SCAN.", "The optical frequencies at Γ are without the shift of the longitudinal modes.", "The sums over the modes are given whether or not the crystal survives to each temperature, and leave out anharmonicity and thermal expansion.", "An instability between the calculated wavevectors could be missed, as could a weak one to a uniform strain.", "The Debye temperature is that of a Debye spectrum with the same mean frequency, and can lie far from the usual one, which rests on the sound waves.", "Wavevectors q are in the reciprocal axes of the conventional cell.", "The values leave out spin–orbit coupling."], "caution": "The crystal's structure or ground state is in some doubt; see the notes after the results.", "structure": {"cell": {"a": 6.83, "b": 8.052, "c": 8.375}, "sites": [["Ba", "2a", 0, 0, 0], ["Au", "4j", 0, 0.5, 0.1757], ["Sn", "2c", 0, 0, 0.5], ["Se", "8k", 0.2136, 0.1829, 0.3209]], "relaxed_in": "r²SCAN+rVV10", "starting_structure": "a calculated one, made by putting other elements into a structure from the Materials Project or the Crystallography Open Database and relaxing it with the learned potential PET-OMat"}, "values": {"has_imaginary_modes": false, "highest_frequency_cm-1": 241, "optical_frequencies_at_gamma_cm-1": [29, 31, 49, 54, 55, 62, 74, 83, 91, 99, 103, 109, 126, 180, 184, 188, 213, 220, 228, 229, 233], "highest_longitudinal_frequency_at_gamma_cm-1": 241, "frequencies_at_zone_boundary_cm-1": {"q = (1/2, 1/2, 0)": [15, 24, 34, 41, 42, 53, 56, 57, 58, 67, 82, 91, 103, 106, 110, 121, 184, 186, 186, 218, 222, 229, 234, 234], "q = (0, 0, 1)": [23, 34, 41, 45, 51, 52, 54, 61, 71, 73, 90, 96, 97, 99, 115, 116, 171, 184, 197, 216, 222, 224, 236, 239], "q = (0, 1/2, 1/2)": [23, 25, 39, 42, 43, 44, 54, 59, 72, 73, 80, 92, 98, 99, 121, 121, 180, 183, 189, 219, 219, 227, 230, 239], "q = (1/2, 0, 1/2)": [24, 35, 40, 43, 43, 47, 50, 58, 60, 71, 74, 83, 100, 107, 117, 123, 179, 186, 192, 217, 221, 229, 233, 234]}, "dispersion_cm-1": {"(ζ, 0, 0)": {"ζ = 0": [0, 0, 0, 31, 33, 49, 54, 55, 62, 74, 83, 92, 103, 104, 109, 126, 180, 184, 188, 220, 221, 228, 233, 238], "ζ = 1/4*": [17, 20, 33, 34, 41, 46, 48, 56, 59, 70, 84, 84, 104, 105, 109, 125, 179, 187, 188, 220, 222, 229, 233, 236], "ζ = 1/2*": [18, 35, 41, 42, 46, 47, 48, 52, 58, 67, 82, 90, 104, 106, 109, 122, 181, 185, 192, 217, 222, 232, 232, 234], "ζ = 3/4*": [26, 29, 42, 45, 47, 52, 52, 58, 63, 73, 87, 96, 98, 102, 115, 118, 176, 186, 192, 217, 223, 227, 234, 238], "ζ = 1": [23, 34, 41, 45, 51, 52, 54, 61, 71, 73, 90, 96, 97, 99, 115, 116, 171, 184, 197, 216, 222, 224, 236, 239]}, "(0, ζ, 0)": {"ζ = 0": [0, 0, 0, 29, 37, 49, 54, 56, 63, 74, 83, 91, 99, 109, 113, 126, 180, 184, 188, 213, 224, 229, 233, 234], "ζ = 1/4*": [13, 17, 24, 32, 41, 48, 55, 55, 61, 74, 84, 92, 99, 106, 114, 124, 181, 185, 185, 215, 223, 228, 234, 234], "ζ = 1/2*": [21, 29, 38, 39, 46, 52, 53, 57, 57, 74, 87, 93, 100, 101, 115, 120, 179, 183, 189, 218, 221, 225, 234, 236], "ζ = 3/4*": [23, 33, 40, 45, 49, 51, 53, 60, 66, 73, 89, 95, 97, 100, 116, 117, 174, 184, 195, 218, 222, 224, 235, 238], "ζ = 1": [23, 34, 41, 45, 51, 52, 54, 61, 71, 73, 90, 96, 97, 99, 115, 116, 171, 184, 197, 216, 222, 224, 236, 239]}, "(0, 0, ζ)": {"ζ = 0": [0, 0, 0, 29, 31, 49, 55, 55, 62, 74, 84, 91, 99, 103, 109, 145, 180, 184, 188, 213, 220, 228, 229, 241], "ζ = 1/4*": [12, 15, 22, 33, 34, 49, 56, 58, 61, 74, 79, 91, 99, 103, 112, 142, 178, 184, 190, 213, 221, 227, 230, 240], "ζ = 1/2*": [21, 28, 33, 39, 42, 48, 56, 62, 69, 70, 75, 91, 99, 101, 114, 135, 175, 184, 194, 214, 222, 226, 232, 239], "ζ = 3/4*": [23, 34, 37, 45, 48, 51, 54, 63, 67, 73, 89, 91, 96, 99, 115, 124, 172, 184, 196, 215, 222, 224, 235, 239], "ζ = 1": [23, 34, 41, 45, 51, 52, 54, 61, 71, 73, 90, 96, 97, 99, 115, 116, 171, 184, 197, 216, 222, 224, 236, 239]}}, "density_of_states": {"bin_width_cm-1": 20, "percent_of_modes": [1, 13, 20, 9, 9, 11, 4, 0, 3, 10, 5, 16, 0]}, "mean_frequency_cm-1": 115, "mean_frequency_by_element_cm-1": {"Ba": 66, "Au": 72, "Sn": 141, "Se": 143}, "debye_temperature_of_the_mean_frequency_K": 221, "widest_gap_cm-1": 26, "branch_groups": [{"branches": 16, "range_cm-1": [0, 145], "kinetic_energy_percent": {"Se": 38, "Au": 33, "Ba": 19, "Sn": 10}}, {"branches": 3, "range_cm-1": [171, 197], "kinetic_energy_percent": {"Se": 99}}, {"branches": 5, "range_cm-1": [213, 241], "kinetic_energy_percent": {"Se": 58, "Sn": 27, "Au": 16}}], "zero_point_energy_meV_per_atom": 21.4, "vibrational_free_energy_meV_per_atom": {"50 K": 19, "100 K": 11, "200 K": -20, "298 K": -62, "600 K": -236, "1000 K": -525}, "vibrational_entropy_J_per_K_mol_atoms": {"50 K": 10.4, "100 K": 21.6, "200 K": 36.5, "298 K": 45.9, "600 K": 63.0, "1000 K": 75.7}, "isochoric_heat_capacity_J_per_K_mol_atoms": {"50 K": 12.9, "100 K": 19.3, "200 K": 23.1, "298 K": 24.1, "600 K": 24.7, "1000 K": 24.9}, "isochoric_specific_heat_at_298_K_J_per_g_K": 0.199, "mean_on_site_force_constant_N_per_m": {"Ba": 42, "Au": 102, "Sn": 187, "Se": 116}, "rms_displacement_along_one_axis_at_298_K_Å": {"Ba": 0.153, "Au": 0.146, "Sn": 0.125, "Se": 0.137}, "rms_displacement_along_one_axis_at_0_K_Å": {"Ba": 0.048, "Au": 0.042, "Sn": 0.041, "Se": 0.047}, "rms_displacement_by_axis_at_298_K_Å": {"Ba": {"a": 0.17, "b": 0.161, "c": 0.125}, "Au": {"a": 0.134, "b": 0.16, "c": 0.143}, "Sn": {"a": 0.109, "b": 0.128, "c": 0.135}, "Se": {"a": 0.134, "b": 0.131, "c": 0.145}}}, "ground_state": {"method": "r²SCAN+rVV10", "program": "dft", "energy_above_hull_meV_per_atom": 22, "magnetic_order": "none"}, "notes_on_the_results": {"notes": ["For the interpolation, each force constant, apart from the dipoles' part, which is summed by Ewald's method, is shared among its pair's periodic images, with weights that fall as the seventh power of their distance, and the shares are then adjusted to meet Born and Huang's conditions of rotational invariance and zero stress. That leaves the modes at the superlattice's own wavevectors as they were calculated.", "The zone's boundary is listed only where a wave doubles the cell. The softest mode there has 45% of its kinetic energy on Se, 32% on Au and 14% on Sn. Se moves furthest.", "The dispersion's lines are in the reciprocal axes of the conventional cell, and run from Γ up to the wave that doubles the primitive cell. A point with * is interpolated, which is least sure for the lowest branches, and can make a real mode imaginary, or an imaginary one real. At ζ = 0 the longitudinal modes have their shift for that direction.", "The remaining notes are on the crystal's structure and ground state.", "The crystal lies 22 meV per atom above another structure of this formula, one built by analogy with a form of BaAu₂SnS₄, in space group C222_1.", "At its size, the gap in r²SCAN+rVV10 is typically 20 to 40% too narrow, by our tests, and can be under half the real one."]}, "run_times": {"this_property": ["r²SCAN+rVV10 single point (8 atoms, 6×6×6 k-mesh): 34 s on 4 vCPUs (Intel Xeon).", "r²SCAN+rVV10 single point, 57 runs: from 9 s (8 atoms, 6×6×6 k-mesh) to 91 s (16 atoms, 108 k-points) on 16 vCPUs, summing to 34 min.", "r²SCAN DFPT permittivity and Born charges with their ground state (8 atoms, 108 k-points, further k-points of its own for the field's response): 33 s on 16 vCPUs (AMD EPYC).", "phonopy, phonon spectrum and thermal properties from given force constants (8 atoms): 2 s on 4 vCPUs (Intel Xeon).", "phonopy, phonon spectrum and thermal properties from given force constants (8 atoms): 18 s on 1 vCPU (Intel Xeon).", "phonopy, phonon density of states from given force constants (8 atoms): 7 s on 1 vCPU (Intel Xeon).", "phonopy, phonon dispersion from given force constants (8 atoms): 1 s on 1 vCPU (Intel Xeon).", "Together these used 9.2 vCPU-hours."]}}